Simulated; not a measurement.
{"formula": "Ta2Ni3Se8", "space_group": "Pbam", "property": "electronic permittivity and Born charges", "method": {"name": "HSE06 perturbation theory, with the ions held, on the structure from r²SCAN", "program": "dft", "known_error": "In our tests of HSE06 on 19 crystals without moments, the electronic permittivity was typically 2% from the measured one, and at worst 35% too low."}, "notes": ["The structure's stability wasn't tested in HSE06.", "The values leave out spin–orbit coupling."], "caution": "Some of these results are doubtful; see the notes after them.", "values": {"electronic_permittivity": null, "refractive_index": null, "principal_refractive_indices": null, "birefringence": null, "reflectance_below_the_gap": null, "electronic_polarisability_Å3_per_formula_unit": null, "electronic_permittivity_tensor": null, "born_charges_e": null}, "structure": {"cell": {"a": 10.811, "b": 14.972, "c": 3.47}, "sites": [["Ni", "2a", 0, 0, 0], ["Ni", "4g", 0.1502, 0.2718, 0], ["Ta", "4h", 0.19, 0.8743, 0.5], ["Se", "4g", 0.0145, 0.8445, 0], ["Se", "4g", 0.2145, 0.0013, 0], ["Se", "4h", 0.075, 0.3638, 0.5], ["Se", "4h", 0.2308, 0.7081, 0.5]], "relaxed_in": "r²SCAN", "starting_structure": "a calculated one from the Materials Project"}, "ground_state": {"method": "r²SCAN", "program": "dft", "energy_above_hull_meV_per_atom": 0, "magnetic_order": "none"}, "notes_on_the_results": {"notes": ["The numbers that follow are only as calculated, and are too unsure to count as results. The response to a field didn't converge with the k-points of our usual mesh, and no finer one was run.", "Electronic permittivity ε∞, with the ions held: 10.04 along a, 10.10 along b and 12.78 along c, with a mean of 10.97. Well below the gap and above the vibrations, the mean gives a refractive index of 3.313, and the birefringence is 0.407.", "Born charges in e, as means over directions, with their range over an element's sites: Ni −0.83 to +0.05, Ta +3.11, Se −0.89 to −0.48.", "Where the gap without exact exchange is narrow or closed, as it is here, HSE06's electronic permittivity can be far off.", "The remaining notes are on the crystal's structure and ground state.", "At its size, the gap in r²SCAN is typically 20 to 40% too narrow, by our tests, and can be under half the real one."]}, "run_times": {"this_property": ["HSE06 single point (26 atoms, 20 k-points): 2.5 min on 16 vCPUs (Intel Xeon).", "HSE06 DFPT permittivity and Born charges with their ground state (26 atoms, 20 k-points): 1.8 h on 32 vCPUs (Intel Xeon).", "Together these used 59 vCPU-hours."]}}